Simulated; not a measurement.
{"formula": "Zr2Zn15Al2", "space_group": "R-3m", "property": "orbital make-up of the electronic states", "method": {"name": "r²SCAN, with Löwdin's projections of the states", "program": "our DFT code", "known_error": "In our tests on 61 crystals, our DFT code and VASP agreed within 0.05 eV on a centre and 1 point on a share nine times in ten, but another choice of orbitals often changes a share by 10 to 60% of itself, and typically moves a centre by 0.1 eV, or by 0.3 for an early metal's d and 0.7 for a metal's p."}, "notes": ["Our DFT code projects the states on free atoms' orbitals, made orthogonal by Löwdin's method, and our own script averages over energy, so counts and shares are approximate.", "A shell's centre is the mean energy of the middle 80% of its filled states, over all its element's atoms, and its marks are the means around their 10% and 90% points. Its count includes its share of the bonds, so a formally empty shell has one too.", "In our tests against measurement (in arXiv:1505.05245 and arXiv:2007.11150), r²SCAN put the d states of Zn and Cd 1.6 to 3.2 eV too high.", "Energies are from the Fermi level, and states are counted down to −17 eV. A shell may have gaps between its marks, so its centre is a mean and needn't be a level. Weight in a distant band can pull a mark far out, and the centre too.", "Densities of states are of both spins, and are converged to about 5%, except beside narrow peaks and in dips. Those at the Fermi level are averaged over about 0.1 eV, so beside a steep edge they take in its tail."], "caution": "Some of these results are doubtful; see the notes after them.", "structure": {"cell": {"a": 8.763, "c": 12.77}, "sites": [["Zr", "6c", 0, 0, 0.338], ["Zn", "9d", 0.5, 0, 0.5], ["Zn", "18f", 0.3065, 0, 0], ["Zn", "18h", 0.1603, 0.8397, 0.486], ["Al", "6c", 0, 0, 0.103]], "relaxed_in": "r²SCAN", "starting_structure": "a calculated one from the Alexandria database"}, "values": {"filled_shells": {"Zr 4d": {"electrons_per_atom": 3.8, "centre_eV": -2.14, "lower_mark_eV": -6.1, "upper_mark_eV": -0.4}, "Zn 3d": {"electrons_per_atom": 10.0, "centre_eV": -8.27, "lower_mark_eV": -9.0, "upper_mark_eV": -7.6}, "Al 3p": {"electrons_per_atom": 3.3, "centre_eV": -4.3, "lower_mark_eV": -9.1, "upper_mark_eV": -1.3}}, "states_at_the_fermi_level_per_eV_per_atom": 0.26, "mean_states_per_eV_per_atom_in_ranges_from_the_fermi_level": {"−1.5 to 0 eV": 0.25, "−0.3 to 0 eV": 0.25, "0 to 0.3 eV": 0.23, "0 to 1.5 eV": 0.4}, "shares_at_the_fermi_level_percent": {"Zr 4d": 49, "Al 3p": 8, "Zn 3d": 2, "the rest": 41}, "states_at_the_fermi_level_per_eV_per_atom_of_its_element": {"Zr 4d": 1.21, "Zn 3d": 0.008, "Al 3p": 0.2}}, "ground_state": {"method": "r²SCAN", "program": "our DFT code", "energy_above_hull_meV_per_atom": 43, "magnetic_order": "none"}, "notes_on_the_results": {"notes": ["Within 1.5 eV of the Fermi level the density of states, per eV and atom and averaged over about 0.1 eV, is highest (0.66) at +1.15 eV. Within 1.5 eV of the Fermi level it is lowest (0.18) at −0.75 eV.", "The rest of the states lies in shells that aren't named, such as most elements' outer s, or in no orbital, as between the atoms. At the Fermi level it is so large that the named shells are a poor description. Most metals' empty p shells aren't projected on, so their neighbours' counts and shares take in part of that weight."]}, "run_times": {"this_property": ["Our DFT code, r²SCAN single point with density of states (19 atoms, 6×6×6 k-mesh, 10×10×10 k-mesh for the density of states): 17 s on 16 vCPUs (AMD EPYC)."]}}